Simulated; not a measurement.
{"formula": "Cu6TiGeS8", "space_group": "F-43m", "property": "electric field gradients and quadrupole couplings", "method": {"name": "r²SCAN", "program": "dft", "known_error": "In our tests on 74 crystals, 83 quadrupole couplings of various elements lay typically 10% from the measured ones, and within 25% four times in five, though small ones can be far off."}, "notes": ["The gradients are for atoms at rest. Vzz is the tensor's principal value of largest size. A coupling is the size of eQVzz/h, for the isotope's tabulated quadrupole moment Q (Stone, IAEA, INDC(NDS)-0833, 2021). A site's number counts its element's sites in the structure's order."], "caution": "Some of these results are doubtful; see the notes after them.", "values": {"sites": {"Cu": {"Vzz_1e21_V_per_m2": -0.7, "asymmetry": 0.6, "Vzz_axis": "along ⟨110⟩", "isotope": "63Cu", "quadrupole_coupling_size_MHz": 3.7, "highest_NQR_line_MHz": 1.96}, "Ti": {"Vzz_1e21_V_per_m2": 0.0}, "Ge": {"Vzz_1e21_V_per_m2": 0.0}, "S1": {"Vzz_1e21_V_per_m2": -3.09, "asymmetry": 0.0, "isotope": "33S", "quadrupole_coupling_size_MHz": 5.19, "highest_NQR_line_MHz": 2.59}, "S2": {"Vzz_1e21_V_per_m2": 12.5, "asymmetry": 0.0, "isotope": "33S", "quadrupole_coupling_size_MHz": 20.9, "highest_NQR_line_MHz": 10.5}}}, "structure": {"cell": {"a": 10.516}, "sites": [["Cu", "24f", 0.2496, 0, 0], ["Ti", "4c", 0.25, 0.25, 0.25], ["Ge", "4d", 0.75, 0.75, 0.75], ["S", "16e", 0.1245, 0.1245, 0.1245], ["S", "16e", 0.6255, 0.6255, 0.6255]], "relaxed_in": "r²SCAN", "starting_structure": "a calculated one, made by putting other elements into a structure from the Materials Project or the Crystallography Open Database and relaxing it with the learned potential PET-OMat"}, "ground_state": {"method": "r²SCAN", "program": "dft", "energy_above_hull_meV_per_atom": 24, "magnetic_order": "none", "kind_of_order_is_decided_in_this_method": false}, "notes_on_the_results": {"notes": ["By Löwdin's projections, Cu's d orbitals hold 9.69 electrons, and dxy + dx²−y² − (dxz + dyz)/2 − dz² is +0.01, with z along the axis of Vzz. These counts move charge from anions to cations, so they compare only between sites with like neighbours, and to about 0.03 electron. A positive imbalance makes Vzz more positive, but uneven p orbitals, which aren't counted, often outweigh it.", "At S1 and S2, a coarser mesh of k-points may change the gradient by up to a quarter, or by 0.04 × 10²¹ V/m² where it is small.", "The remaining notes are on the crystal's structure and ground state.", "The magnetic order is undecided, since the lowest states are too close to rank with confidence.", "The ground state's Fermi level lies about 0.2 eV below a gap of about 0.8 eV, with 2 holes between them for every 16 atoms."]}, "run_times": {"this_property": ["r²SCAN single point with electric field gradients (16 atoms, 9×9×9 k-mesh): 13 s on 16 vCPUs (AMD EPYC).", "r²SCAN single point with electric field gradients (16 atoms, 7×7×7 k-mesh): 25 s on 4 vCPUs (AMD EPYC).", "r²SCAN single point (16 atoms, 9×9×9 k-mesh): 21 s on 16 vCPUs (AMD EPYC).", "Together these used 11 vCPU-minutes."]}}